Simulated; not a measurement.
{"formula": "TiRu7O16", "space_group": "Immm", "property": "orbital make-up of the electronic states", "method": {"name": "r²SCAN, with Löwdin's projections of the states", "program": "our DFT code", "known_error": "In our tests on 61 crystals, our DFT code and VASP agreed within 0.05 eV on a centre and 1 point on a share nine times in ten, but another choice of orbitals often changes a share by 10 to 60% of itself, and typically moves a centre by 0.1 eV, or by 0.3 for an early metal's d and 0.7 for a metal's p."}, "notes": ["Our DFT code projects the states on free atoms' orbitals, made orthogonal by Löwdin's method, and our own script averages over energy, so counts and shares are approximate.", "A shell's centre is the mean energy of the middle 80% of its filled states, over all its element's atoms, and its marks are the means around their 10% and 90% points. Its count includes its share of the bonds, so a formally empty shell has one too.", "What a shell has below the lowest energy that is counted, as in the 2s bands of N, O and F, is left out, so its count can be short.", "Energies are from the Fermi level, and states are counted down to −12 eV. A shell may have gaps between its marks, so its centre is a mean and needn't be a level. Weight in a distant band can pull a mark far out, and the centre too.", "Densities of states are of both spins, and are converged to about 5%, except beside narrow peaks and in dips. Those at the Fermi level are averaged over about 0.1 eV, so beside a steep edge they take in its tail.", "The rest of the states lies in shells that aren't named, such as most elements' outer s, or in no orbital, as between the atoms. Most metals' empty p shells aren't projected on, so their neighbours' counts and shares take in part of that weight.", "The remaining notes are on the crystal's structure and ground state.", "Without a U, r²SCAN can turn an insulating oxide or halide with moments into a metal.", "r²SCAN can give a metal moments that are too large, or that the real one lacks, and can choose the wrong order."], "caution": "The crystal's structure or ground state is in some doubt; see the notes after the results.", "values": {"filled_shells": {"Ti 3d": {"electrons_per_atom": 1.9, "centre_eV": -4.74, "lower_mark_eV": -7.0, "upper_mark_eV": -1.1}, "Ru 4d": {"electrons_per_atom": 5.9, "centre_eV": -3.38, "lower_mark_eV": -7.3, "upper_mark_eV": -0.4}, "O 2p": {"electrons_per_atom": 4.8, "centre_eV": -4.72, "lower_mark_eV": -7.3, "upper_mark_eV": -1.8}}, "states_at_the_fermi_level_per_eV_per_atom": 0.31, "mean_states_per_eV_per_atom_in_ranges_from_the_fermi_level": {"−1.5 to 0 eV": 0.69, "−0.3 to 0 eV": 0.53, "0 to 0.3 eV": 0.25, "0 to 1.5 eV": 0.39}, "shares_at_the_fermi_level_percent": {"Ru 4d": 71, "O 2p": 25, "Ti 3d": 1, "the rest": 2}, "states_at_the_fermi_level_per_eV_per_atom_of_its_element": {"Ti 3d": 0.096, "Ru 4d": 0.76, "O 2p": 0.12}}, "structure": {"cell": {"a": 6.401, "b": 6.406, "c": 12.325}, "sites": [["Ti", "2a", 0, 0, 0], ["Ru", "2c", 0.5, 0.5, 0], ["Ru", "4i", 0, 0, 0.2483], ["Ru", "4j", 0.5, 0, 0.126], ["Ru", "4j", 0.5, 0, 0.3744], ["O", "4e", 0.3061, 0, 0], ["O", "4f", 0.1958, 0.5, 0], ["O", "8l", 0, 0.1962, 0.374], ["O", "8l", 0, 0.1973, 0.1222], ["O", "8m", 0.3018, 0, 0.2499]], "relaxed_in": "r²SCAN", "starting_structure": "an ordered model of a disordered alloy, made by putting other elements into a structure from the Materials Project or the Crystallography Open Database and relaxing it with the learned potential PET-OMat"}, "ground_state": {"method": "r²SCAN", "program": "our DFT code", "energy_above_hull_meV_per_atom": 22, "magnetic_order": "ferrimagnetic"}, "notes_on_the_results": {"notes": ["Within 1.5 eV of the Fermi level the density of states, per eV and atom and averaged over about 0.1 eV, is highest (0.84) at −1.20 eV. It stays above half of that from −1.63 to −0.08 eV. Within 1.5 eV of the Fermi level it is lowest (0.24) at +0.25 eV.", "The remaining notes are on the crystal's structure and ground state.", "The ground state leaves out spin–orbit coupling, which is strong on Ru, and can change or remove the moments, and with them the order and any gap."]}, "run_times": {"this_property": ["Our DFT code, r²SCAN single point with density of states (24 atoms, 6×6×6 k-mesh, 12×12×12 k-mesh for the density of states, spin-polarised): 86 s on 16 vCPUs (AMD EPYC)."]}}